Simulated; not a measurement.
{"formula": "Mg4Pd3Au", "space_group": "R-3m", "property": "surface energy and work function", "of": {"face": "(0 0 0 1)", "terminations": ["Au, with Mg at 0.96 Å beneath it as cut", "Mg, with Pd at 0.89 Å and Mg at 1.83 Å beneath it as cut"]}, "method": {"name": "r²SCAN on a slab", "program": "dft", "known_error": "In our r²SCAN tests, work functions were 0.2 eV too low on average and up to 0.7 (37 faces of 16 crystals), and five elements' mean surface energies within 21% of measurement; compounds' are untested."}, "notes": ["The surface stress is rough: in our test on one face of a metal, it went from 0.8 to 1.9 N/m with the mesh and the thickness.", "The cut breaks 22.8 Mg–Au (2.77 to 2.79 Å), 17.1 Mg–Mg (3.23 Å), 17.1 Pd–Au (3.19 Å) and 11.4 Mg–Pd (2.81 Å) bonds per nm², for the two new faces together.", "The slab's two sides differ, so its energy and stress are their means, and any pair of numbers is in the order of the terminations.", "The slab is bare and stoichiometric. A learned potential (PET-OMat) chose its cut and starting positions, from which r²SCAN relaxed it, with its middle held. A reconstruction may have been missed, and no other thickness was tried.", "The values leave out spin–orbit coupling."], "values": {"mean_surface_energy_J_per_m2": 1.22, "work_function_eV": [4.45, 3.4], "mean_tensile_surface_stress_averaged_over_directions_N_per_m": 0.9, "outer_atoms_move_out_from_slab_middle_A": [{"Au": -0.27}, {"Mg": -0.07}]}, "structure": {"cell": {"a": 4.502, "c": 22.066}, "sites": [["Mg", "6c", 0, 0, 0.1232], ["Mg", "6c", 0, 0, 0.3734], ["Pd", "3a", 0, 0, 0], ["Pd", "6c", 0, 0, 0.2503], ["Au", "3b", 0, 0, 0.5]], "relaxed_in": "r²SCAN", "starting_structure": "a calculated one from the Alexandria database", "slab": {"atoms": 16, "thickness_A": 14.7, "surface_cell": {"a": 4.5, "b": 4.5, "gamma": 120.0}}}, "ground_state": {"method": "r²SCAN", "program": "dft", "energy_above_hull_meV_per_atom": 4, "magnetic_order": "none"}, "notes_on_the_results": {"notes": ["Another cut of this face gives 1.17 J/m²."]}, "run_times": {"this_property": ["The learned potential PET-OMat, first guess at the structure, which DFT may not use (8 atoms): 9 s on 4 vCPUs (AMD EPYC).", "The learned potential PET-OMat, screening and relaxations of candidate slabs, 3 runs (at most 112 atoms): from 23 s (1 face) to 2.0 min (15 faces) on 16 vCPUs, summing to 3.3 min.", "r²SCAN relaxation in a fixed cell, 5 runs (cell with vacuum): from 11 s (16 atoms, 64 k-points, 4 steps) to 43 s (48 atoms, 20 k-points, 4 steps) on 16 vCPUs, summing to 2.3 min.", "r²SCAN single point, 7 runs: from 26 s (32 atoms, 84 k-points, cell with vacuum) to 3.5 min (48 atoms, 42 k-points, cell with vacuum) on 16 vCPUs, summing to 11 min.", "r²SCAN single point, 3 runs: from 27 s (16 atoms, 144 k-points, cell with vacuum) to 58 s (8 atoms, 1,428 k-points) on 4 vCPUs (AMD EPYC), summing to 2.0 min.", "Together these used 4.6 vCPU-hours.", "These runs were for 5 cuts of its faces together."]}}